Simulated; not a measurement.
{"formula": "Ba2Ge2Bi", "space_group": "Cmmm", "property": "electric field gradients and quadrupole couplings", "method": {"name": "r²SCAN+rVV10", "program": "dft", "known_error": "In our tests on 74 crystals, 83 quadrupole couplings of various elements lay typically 10% from the measured ones, and within 25% four times in five, though small ones can be far off."}, "notes": ["The gradients are for atoms at rest. Vzz is the tensor's principal value of largest size. A coupling is the size of eQVzz/h, for the isotope's tabulated quadrupole moment Q (Stone, IAEA, INDC(NDS)-0833, 2021, and for Bi arXiv:2503.19488). The gradients are calculated with harder PAW data than usual, which can change the gradients at elements other than Bi by about a tenth.", "Spin–orbit coupling is left out, which can move the gradients at and beside Bi. In our tests it moved some heavy elements' by next to nothing, and Bi's in Bi₂Se₃ by over half."], "caution": "Some of these results are doubtful; see the notes after them.", "structure": {"cell": {"a": 4.404, "b": 15.003, "c": 4.78}, "sites": [["Ba", "4i", 0, 0.1234, 0], ["Ge", "4j", 0, 0.2957, 0.5], ["Bi", "2c", 0.5, 0, 0.5]], "relaxed_in": "r²SCAN+rVV10", "starting_structure": "a calculated one from the Alexandria database"}, "values": {"sites": {"Ba": {"Vzz_1e21_V_per_m2": 7.38, "asymmetry": 0.13, "isotope": "137Ba", "quadrupole_coupling_size_MHz": 42.1, "highest_NQR_line_MHz": 21.1}, "Ge": {"Vzz_1e21_V_per_m2": -10.7, "asymmetry": 0.03, "isotope": "73Ge", "quadrupole_coupling_size_MHz": 50.5, "highest_NQR_line_MHz": 8.42}, "Bi": {"Vzz_1e21_V_per_m2": 111, "asymmetry": 0.14, "Vzz_axis": "along b (towards a neighbouring Ge)", "isotope": "209Bi", "quadrupole_coupling_size_MHz": 1133, "highest_NQR_line_MHz": 189}}}, "ground_state": {"method": "r²SCAN+rVV10", "program": "dft", "energy_above_hull_meV_per_atom": 44, "magnetic_order": "none"}, "notes_on_the_results": {"notes": ["By Löwdin's projections, Bi's p orbital along the axis of Vzz holds 0.82 electrons, and the two across it 1.32 each on average. These counts move charge from anions to cations, so they compare only between sites with like neighbours, and to about 0.03 electron. In our tests such counts followed large changes of a gradient, but not always those of about 10%.", "At Ba and Ge, a coarser mesh of k-points may change the gradient by up to a quarter, or by 0.04 × 10²¹ V/m² where it is small."]}, "run_times": {"this_property": ["r²SCAN+rVV10 single point with electric field gradients, 2 runs (5 atoms, 800 eV cutoff): 23 s (1,200 k-points) and 31 s (2,646 k-points) on 16 vCPUs (AMD EPYC).", "r²SCAN+rVV10 single point (5 atoms, 576 k-points): 26 s on 4 vCPUs (AMD EPYC).", "Together these used 16 vCPU-minutes."]}}